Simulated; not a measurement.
{"formula": "Na3Sr2UTe6", "space_group": "C2/m", "property": "magnetic ground state among collinear orders", "method": {"name": "r²SCAN+rVV10", "program": "dft", "known_error": "On compounds of Ce, Yb and the actinides in our tests, it told rightly whether a magnet has a net moment or is an antiferromagnet in 29 of 41, and gave moments to 30 of 43 that have no magnetic order. Its competing phases and elements may have used any of our builds. Put on one zero, their energies agreed within 0.13 meV per atom in nine of ten, but about one magnetic run in fifty ended in another state."}, "notes": ["The moments are spins alone, and a site's is that within a sphere whose radius is about 0.4 of its atom's shortest bond.", "A label such as Te1 counts that element's sites, in the structure's order.", "The values with spin–orbit coupling rest on a further run, with no atom moved and the spins started along c. All the others leave it out. A small change in an actinide's spin doesn't show that the coupling matters little.", "A partly filled 5f shell has several states in r²SCAN, and a calculation can end in one that is up to 0.1 eV per atom above the lowest, with another gap and another ranking of the magnetic orders.", "The moments on uranium are the spins alone, without the orbital moment, which opposes the spin and is usually as large or larger. The real moments on uranium, and their order, may be quite different, or they may vanish.", "With moments on an open 5f shell, the gap in r²SCAN+rVV10 was typically one to two thirds of HSE06's in our tests, both without spin–orbit coupling, which may narrow them."], "caution": "Some of these results are doubtful; see the notes after them.", "values": {"magnetic_order": "antiferromagnetic", "kind_of_order_is_decided_in_this_method": true, "net_moment_μB_per_formula_unit": 0.0, "site_moments_μB": {"U": [1.71, -1.71], "Te1": [0.08, -0.08], "Te2": [0.07, -0.07]}, "with_spin_orbit": {"sizes_of_spin_moments_μB": {"U": 1.53}}, "without_it_on_the_same_k_points": {"sizes_of_spin_moments_μB": {"U": 1.71}}, "list_of_orders": [{"order": "the ground state's order (spins opposed in all of the U–U pairs at 7.81 Å and all at 7.96 Å)", "energy_meV_per_magnetic_atom": -12.1}, {"order": "spins opposed in none of the U–U pairs at 7.81 Å and half at 7.96 Å", "energy_meV_per_magnetic_atom": -10.0}, {"order": "spins opposed in all of the U–U pairs at 7.81 Å and half at 7.96 Å", "energy_meV_per_magnetic_atom": -9.8}, {"order": "spins opposed in all of the U–U pairs at 7.81 Å and none at 7.96 Å", "energy_meV_per_magnetic_atom": -9.6}, {"order": "parallel spins", "energy_meV_per_magnetic_atom": 0}]}, "structure": {"cell": {"a": 7.961, "b": 13.781, "c": 7.81, "beta": 110.04}, "sites": [["Na", "2a", 0, 0, 0], ["Na", "4g", 0, 0.3285, 0], ["Sr", "4h", 0, 0.1665, 0.5], ["U", "2d", 0, 0.5, 0.5], ["Te", "4i", 0.2754, 0, 0.7402], ["Te", "8j", 0.2351, 0.3461, 0.7441]], "relaxed_in": "r²SCAN+rVV10", "starting_structure": "a calculated one from the Alexandria database"}, "ground_state": {"method": "r²SCAN+rVV10", "program": "dft", "energy_above_hull_meV_per_atom": 16}, "notes_on_the_results": {"notes": ["By their coarse meshes of k-points, the list's energies can be several meV off.", "Spins are opposed in all of the U–U pairs at 7.81 Å and in 2/3 at 7.96 Å. With its spins parallel, the net moment is 1.00 μB per formula unit, which counts the spin outside the spheres too.", "This is the lowest state found from seven collinear starts. The list's distances and energies, per U, are from rougher runs with fewer k-points, on the structure relaxed from parallel spins. With the full k-points, and relaxed only where that promised a gain, this state lies 12.0 meV per U below parallel spins. Relaxing this order promised next to no gain, so its structure is the one to which the parallel start relaxed. The list leaves out further states, from −8.0 up."]}}